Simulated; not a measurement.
{"formula": "MnPS3", "space_group": "R-3", "property": "magnetic ordering temperature, exchange couplings and magnons", "method": {"name": "r²SCAN linear response, with a classical Monte Carlo", "program": "The DFT code and UppASD 6.0.2"}, "notes": ["The spins are turned slightly, with all the electrons free to relax, and the energy is mapped on E = −Σ J e·e over pairs of unit vectors, so a positive J favours parallel spins.", "The magnons are from linear spin-wave theory without anisotropy.", "The Curie–Weiss temperature is much rougher than an ordering temperature, and can have the wrong sign where couplings compete.", "A coupling's neighbours are the number of such pairs that an atom of its first site has, on average.", "With the same couplings, quantum spins S would have mean-field and Curie–Weiss temperatures (S + 1)/S times as large as these classical ones.", "The remaining notes are on the crystal's structure and ground state.", "Without a U, the gap in r²SCAN+rVV10 of a compound with moments on an open d shell can be several times too narrow.", "r²SCAN+rVV10 can choose the wrong magnetic order, or give one to a crystal that really has none."], "caution": "Some of these results are doubtful; see the notes after them.", "values": {"neel_temperature_K": 112, "mean_field_temperature_K": 193, "curie_weiss_temperature_K": -233, "model_keeps_the_order": true, "magnon_bandwidth_meV": 20, "fastest_magnon_speed_km_per_s": 11, "slowest_magnon_speed_km_per_s": 1.7, "mean_spins_with_what_they_induce_μB": {"Mn": 4.95}, "chief_couplings": [{"pair": "Mn–Mn", "distance_Å": 3.48, "neighbours": 3, "spins": "opposed", "J_meV": -12.2}, {"pair": "Mn–Mn", "distance_Å": 6.03, "neighbours": 6, "spins": "parallel", "J_meV": -0.7}, {"pair": "Mn–Mn", "distance_Å": 6.97, "neighbours": 3, "spins": "opposed", "J_meV": -5.8}, {"pair": "Mn–Mn", "distance_Å": 7.32, "neighbours": 9, "spins": "33% opposed", "J_meV": -0.09}]}, "measured": ["Measured on MnPS3 (C2/m): Curie-Weiss temperature -217 K.", "Measured on MnPS3 (C2/m): Néel temperature 78 K.", "Measured on MnPS3 (C2/m): Néel temperature 78 K (roughly, from the magnetic susceptibility, on a single crystal).", "Measured on MnPS3 (C2/m): highest magnon energy 11.55 meV (at 1.8 K, by inelastic neutron scattering, on a single crystal)."], "structure": {"cell": {"a": 6.033, "c": 19.335}, "sites": [["Mn", "6c", 0, 0, 0.1671], ["P", "6c", 0, 0, 0.4431], ["S", "18f", 0.0014, 0.3263, 0.5835]], "relaxed_in": "r²SCAN+rVV10", "starting_structure": "a calculated one from the Alexandria database"}, "ground_state": {"method": "r²SCAN+rVV10", "program": "dft", "energy_above_hull_meV_per_atom": 0, "magnetic_order": "antiferromagnetic"}, "notes_on_the_results": {"notes": ["In this calculation it is an insulator.", "All of one atom's couplings add up to: Mn +49.9 meV. In such a sum each counts as positive where it favours this order. The model fades them out between 7 and 14 Å, and each sum is of the faded ones, though the chief couplings are given whole. In the model, parallel spins lie 55 meV per spin above this order, with the structure held.", "In the model this order is stable against every small turn, so no spiral, canting or other order lies lower.", "In one direction its order has next to no stiffness, since its layers or chains are hardly coupled or since couplings cancel, and a lone layer or chain of such spins never quite orders. So the Monte Carlo's figure is only an estimate: the temperature at which the order spreads across the finite sample that was simulated, or across one of its layers. Whether and where the real crystal orders would depend on its anisotropy and on quantum fluctuations, which are left out.", "The response is on a k-mesh of 100 points, with a smearing of 0.05 eV.", "For Cr, Mn, Fe and Ni, r²SCAN's couplings are usually too strong (judging by Alaei et al., arXiv:2504.15764). Classical spins order too low, which partly hides that in the temperature."]}, "run_times": {"this_property": ["r²SCAN single point (10 atoms, 81 k-points, spin-polarised, light settings): 8 s on 4 vCPUs (AMD EPYC).", "r²SCAN single point with exchange couplings (10 atoms, 100 k-points, spin-polarised): 4.3 min on 4 vCPUs (Intel Xeon).", "UppASD, classical Heisenberg Monte Carlo temperature scan with the model's ground state and spin waves (2 spins and 104 couplings per cell, supercells of some thousands of spins): 3.4 min on 2 vCPUs (AMD EPYC).", "Together these used 24 vCPU-minutes."]}}